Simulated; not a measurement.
{"material": "amorphous SiO₂/largely crystalline HfO₂ with an oxide layer of 50% Al and 50% La", "family": "dipole layers between amorphous silica and largely crystalline hafnia", "design": {"dopant": "Al", "codopant": "La", "share": 50}, "added_cations_1e14_per_cm2": {"Al": 3.63, "La": 3.63}, "method": "Learned potentials made this structure. NEP89 quenched the two films, and PET-MAD relaxed them, and then, with every mass set to 25 u, melted the middle of the stack at 5000 K, held it at 3200 K for 4.5 ps, cooled it to 1400 K in 9 ps and then to 100 K, and relaxed it. r²SCAN at 500 eV (PAW, Γ point, dipole correction) then relaxed it for up to 12 steps, towards 0.12 eV/Å. Atoms tagged 0 stayed where the potentials put them, and those tagged 2 moved as one body. The undoped stacks' and crystalline oxides' values were calculated beforehand in the DFT code, with the same PAW files. A threshold shift is the vacuum step of a blank, which is the same stack with a layer of HfO₂, less this stack's.", "check_against_measurements": "This method missed its check: for six elements, differences between mean shifts were 0.32 V off, where 0.25 was allowed and predicting no change gives 0.44. That supports a large change's direction, and not its size. The other quantities are unchecked. Measured with Al alone, in other stacks: +40 mV for each 10¹⁴/cm² (Suarez-Segovia et al., IEEE Electron Device Letters), and +0.12 V for 0.56 nm of its oxide (Zheng et al., IEEE Transactions on Electron Devices, 2022).", "limits": "There is no silicon channel, gate metal or fixed charge, and the layer was put at the interface by hand. The potentials have no explicit long-range electrostatics. PET-MAD's energies favour large dipoles more than r²SCAN's do, so it probably exaggerates differences between layers. The slab's free faces can set its gap. The melt's height is fixed by an assumed volume for each oxide, which the added thickness mostly repeats.", "note": "This is one small glass. Its step scatters from glass to glass by 0.6 to 1.2 V, depending on the layer, so only the mean of many is a prediction. A state's shares are as the DFT code divides it among the atoms, and another division would give other shares.", "zero_of_the_shifts": "The blank only adds HfO₂ to HfO₂, which should shift nothing, yet its vacuum step lies 0.26 ± 0.05 V from that of the stack with no layer, for an unknown cause. So the zero of these shifts is unsure by about that much, and those from the blank were mostly more negative than the measured ones.", "threshold_shift_of_all_cells_V": {"mean": -0.405, "standard_error": 0.08, "cells": 128, "mean_from_the_stack_with_no_layer": -0.14}, "r2SCAN": {"vacuum_step_hafnia_less_silica_eV": -1.237, "slab_gap_eV": 4.182, "highest_filled_state_shares": {"O": 0.95, "Si": 0.0, "Hf": 0.04, "La": 0.01, "Al": 0.0}, "lowest_empty_state_shares": {"O": 0.4, "Si": 0.0, "Hf": 0.59, "La": 0.01, "Al": 0.0}, "threshold_shift_V": -0.191, "largest_force_left_eV_per_angstrom": 0.073, "dopants": {"Al": {"effective_coordination_number": 3.96, "oxygen_bond_angstrom": 1.765, "share_of_its_oxygens_on_Si": 0.47, "share_of_its_oxygens_on_Hf": 0.47}, "La": {"effective_coordination_number": 5.52, "oxygen_bond_angstrom": 2.447, "share_of_its_oxygens_on_Si": 0.59, "share_of_its_oxygens_on_Hf": 0.45}}, "Si_O_Si_bridges": 41, "oxygens_on_one_Si": 15, "O_O_bonds": 0}, "structure_from_the_learned_potentials": {"cell_angstrom": [10.5, 10.5, 29.0], "elements": "O Si Si Si O O O Si O O O Si Si O Si O Si Si Si O Si O O Si O O O Si Si O O O O O Si O O Si O O Si O O O O Si O O Si O O O O Si O Si O O O Si Si O O Si O O O O O O O O O O O O O O O Hf O O O Hf O O O Hf O O Hf O Hf O O O O Hf O O O Hf O O Hf O O Hf Hf Hf O O O Hf O Hf O O O O O Hf Hf Hf Hf O O O Hf Hf O O Hf O O O Hf Hf Hf O Hf O O O La Al O La O La O Al O O O O O La O O Al Al O O", "tags": "00111100000110111001000110100110001110100111110011010100111110001101111012212111111212121221211121122221122121122121221212122111122212221121222111111111111111111111", "positions_angstrom": [[3.377, 3.662, 6.017], [4.443, 4.417, 7.001], [7.25, 6.655, 9.13], [4.031, 2.117, 14.085], [2.644, 8.349, 15.515], [4.418, 5.038, 11.005], [4.053, 10.207, 8.466], [3.452, 9.07, 7.463], [10.32, 10.194, 5.831], [0.429, 7.787, 7.114], [9.6, 4.135, 7.329], [4.345, 8.076, 12.402], [4.149, 10.049, 10.124], [0.727, 4.237, 5.374], [6.003, 1.599, 11.43], [2.84, 0.18, 10.797], [9.728, 7.649, 10.57], [1.226, 7.245, 8.463], [0.24, 4.218, 8.447], [6.327, 4.584, 12.843], [5.361, 7.169, 6.946], [0.87, 9.965, 8.286], [9.397, 2.346, 5.34], [1.156, 8.6, 16.113], [0.917, 1.556, 9.741], [4.699, 8.564, 6.559], [7.467, 9.396, 12.432], [9.644, 3.925, 5.742], [10.428, 0.563, 8.961], [5.58, 6.953, 12.456], [9.278, 0.16, 10.103], [4.219, 6.012, 6.878], [7.773, 5.666, 7.973], [6.551, 6.678, 5.954], [2.011, 1.554, 10.895], [5.672, 2.905, 10.519], [10.173, 4.019, 9.959], [0.819, 9.331, 6.786], [7.536, 1.26, 11.78], [2.749, 7.837, 8.301], [1.814, 3.294, 6.22], [8.457, 7.657, 9.544], [1.306, 1.604, 12.318], [3.382, 0.731, 14.624], [6.841, 4.42, 17.747], [5.82, 5.57, 11.645], [6.019, 4.172, 6.609], [0.948, 5.666, 8.559], [8.672, 10.318, 11.706], [5.446, 0.377, 10.558], [9.992, 1.498, 7.708], [7.659, 2.823, 14.455], [1.41, 1.772, 5.81], [4.277, 3.668, 10.111], [2.364, 9.515, 6.335], [7.235, 5.285, 6.464], [4.718, 9.144, 13.585], [3.017, 2.812, 10.61], [0.629, 7.826, 9.831], [9.998, 4.617, 11.475], [7.784, 4.094, 13.474], [4.112, 3.984, 8.526], [5.928, 7.349, 8.473], [10.37, 1.303, 6.126], [8.7, 3.919, 12.137], [0.723, 4.413, 12.489], [1.483, 3.366, 7.818], [9.646, 8.792, 11.69], [4.301, 8.607, 10.856], [9.69, 6.25, 11.434], [6.888, 5.813, 10.463], [8.346, 4.826, 5.347], [0.019, 8.683, 14.945], [3.405, 5.459, 21.842], [10.404, 0.208, 21.839], [8.624, 4.06, 19.715], [6.904, 7.986, 21.652], [5.127, 6.421, 15.928], [2.913, 1.977, 17.74], [3.381, 8.293, 19.533], [7.195, 9.743, 18.41], [5.173, 9.31, 19.769], [3.473, 6.891, 18.112], [10.405, 3.985, 23.228], [1.64, 9.354, 19.849], [8.653, 2.691, 23.599], [8.806, 0.68, 16.016], [1.654, 1.322, 22.122], [3.005, 3.263, 13.553], [5.154, 7.944, 23.608], [3.405, 3.984, 23.225], [6.836, 1.724, 17.884], [5.156, 1.321, 22.122], [8.715, 7.278, 19.905], [1.593, 6.791, 19.908], [9.389, 0.298, 13.188], [3.403, 2.732, 21.639], [8.649, 0.648, 18.135], [5.022, 1.538, 19.833], [1.658, 5.131, 23.659], [3.404, 0.206, 21.836], [8.654, 6.577, 22.139], [1.654, 2.691, 23.593], [5.203, 4.147, 19.781], [1.807, 5.567, 17.969], [8.655, 10.388, 23.656], [10.405, 5.461, 21.847], [6.873, 8.101, 19.564], [10.404, 9.241, 23.235], [1.531, 0.397, 18.45], [3.71, 4.342, 17.869], [5.154, 2.69, 23.594], [10.397, 2.736, 21.641], [10.392, 0.527, 14.887], [5.155, 5.13, 23.658], [0.054, 8.061, 19.5], [10.396, 7.988, 21.653], [8.652, 7.945, 23.614], [1.679, 1.669, 20.018], [6.903, 2.734, 21.64], [5.286, 6.779, 19.974], [8.654, 1.324, 22.125], [6.919, 3.091, 19.483], [5.157, 6.573, 22.136], [6.906, 3.983, 23.227], [10.059, 9.8, 18.608], [3.36, 9.954, 18.219], [1.787, 4.212, 19.553], [5.314, 0.175, 18.289], [3.405, 9.239, 23.231], [6.906, 5.459, 21.844], [1.656, 10.386, 23.653], [10.419, 3.294, 19.512], [5.153, 10.386, 23.654], [1.652, 7.945, 23.606], [8.656, 5.132, 23.66], [5.281, 5.659, 18.168], [3.464, 3.013, 19.543], [6.905, 9.239, 23.234], [0.442, 2.405, 14.789], [1.655, 6.574, 22.136], [6.905, 0.206, 21.839], [3.402, 7.984, 21.651], [8.532, 1.495, 19.975], [3.577, 5.722, 14.408], [1.261, 2.996, 13.343], [1.142, 10.243, 16.47], [6.974, 0.255, 14.263], [10.336, 1.938, 18.007], [8.762, 7.614, 13.691], [5.209, 1.73, 12.943], [3.836, 9.584, 15.063], [3.061, 7.24, 12.864], [4.536, 2.887, 15.448], [5.193, 9.578, 16.29], [6.57, 7.276, 17.776], [0.832, 7.585, 17.396], [8.688, 3.899, 16.426], [8.421, 5.272, 14.444], [7.338, 8.472, 15.142], [3.205, 3.267, 16.548], [6.067, 7.916, 16.19], [2.15, 4.67, 16.062], [10.441, 4.752, 17.883]]}, "structure_after_r2SCAN": {"cell_angstrom": [10.5, 10.5, 29.0], "elements": "O Si Si Si O O O Si O O O Si Si O Si O Si Si Si O Si O O Si O O O Si Si O O O O O Si O O Si O O Si O O O O Si O O Si O O O O Si O Si O O O Si Si O O Si O O O O O O O O O O O O O O O Hf O O O Hf O O O Hf O O Hf O Hf O O O O Hf O O O Hf O O Hf O O Hf Hf Hf O O O Hf O Hf O O O O O Hf Hf Hf Hf O O O Hf Hf O O Hf O O O Hf Hf Hf O Hf O O O La Al O La O La O Al O O O O O La O O Al Al O O", "tags": "00111100000110111001000110100110001110100111110011010100111110001101111012212111111212121221211121122221122121122121221212122111122212221121222111111111111111111111", "positions_angstrom": [[3.377, 3.662, 6.017], [4.443, 4.417, 7.001], [7.268, 6.69, 9.097], [4.16, 2.33, 13.912], [2.819, 8.569, 15.296], [4.408, 5.091, 10.969], [4.053, 10.207, 8.466], [3.452, 9.07, 7.463], [10.32, 10.194, 5.831], [0.429, 7.787, 7.114], [9.6, 4.135, 7.329], [4.409, 8.212, 12.266], [4.204, 10.114, 10.087], [0.727, 4.237, 5.374], [6.076, 1.71, 11.303], [2.895, 0.162, 10.841], [9.725, 7.695, 10.493], [1.226, 7.245, 8.463], [0.24, 4.218, 8.447], [6.31, 4.67, 12.79], [5.361, 7.169, 6.946], [0.87, 9.965, 8.286], [9.397, 2.346, 5.34], [1.328, 8.844, 15.845], [0.911, 1.506, 9.822], [4.699, 8.564, 6.559], [7.495, 9.48, 12.299], [9.644, 3.925, 5.742], [10.428, 0.563, 8.961], [5.571, 7.02, 12.391], [9.214, 0.165, 9.98], [4.219, 6.012, 6.878], [7.773, 5.666, 7.973], [6.551, 6.678, 5.954], [2.058, 1.533, 10.924], [5.739, 3.024, 10.418], [10.142, 3.996, 9.921], [0.819, 9.331, 6.786], [7.598, 1.349, 11.627], [2.749, 7.837, 8.301], [1.814, 3.294, 6.22], [8.474, 7.714, 9.451], [1.407, 1.643, 12.387], [3.507, 0.962, 14.474], [7.038, 4.678, 17.457], [5.819, 5.641, 11.578], [6.019, 4.172, 6.609], [0.948, 5.666, 8.559], [8.676, 10.388, 11.573], [5.466, 0.511, 10.45], [9.992, 1.498, 7.708], [7.719, 2.956, 14.345], [1.41, 1.772, 5.81], [4.289, 3.701, 10.098], [2.364, 9.515, 6.335], [7.235, 5.285, 6.464], [4.811, 9.32, 13.385], [3.063, 2.789, 10.601], [0.656, 7.844, 9.821], [9.97, 4.672, 11.391], [7.79, 4.218, 13.369], [4.112, 3.984, 8.526], [5.928, 7.349, 8.473], [10.37, 1.303, 6.126], [8.673, 3.973, 12.032], [0.747, 4.504, 12.333], [1.483, 3.366, 7.818], [9.681, 8.865, 11.579], [4.462, 8.656, 10.708], [9.646, 6.294, 11.337], [6.918, 5.868, 10.439], [8.346, 4.826, 5.347], [0.206, 8.892, 14.672], [3.621, 5.783, 21.517], [10.62, 0.532, 21.514], [8.834, 4.33, 19.377], [7.12, 8.31, 21.327], [5.304, 6.667, 15.659], [3.06, 2.279, 17.454], [3.595, 8.595, 19.214], [7.414, 10.013, 18.111], [5.391, 9.601, 19.461], [3.681, 7.191, 17.805], [10.621, 4.309, 22.903], [1.855, 9.647, 19.524], [8.869, 3.015, 23.274], [9.035, 0.854, 15.738], [1.87, 1.645, 21.797], [3.102, 3.445, 13.372], [5.37, 8.267, 23.282], [3.621, 4.307, 22.9], [7.06, 1.99, 17.554], [5.372, 1.644, 21.797], [8.925, 7.564, 19.602], [1.81, 7.1, 19.603], [9.452, 0.432, 12.978], [3.619, 3.056, 21.314], [8.86, 0.909, 17.835], [5.246, 1.843, 19.512], [1.874, 5.455, 23.334], [3.62, 0.529, 21.511], [8.871, 6.901, 21.814], [1.87, 3.015, 23.268], [5.404, 4.443, 19.48], [2.018, 5.864, 17.714], [8.871, 10.712, 23.331], [10.621, 5.785, 21.521], [7.086, 8.378, 19.248], [10.62, 9.564, 22.91], [1.734, 0.686, 18.145], [3.895, 4.636, 17.57], [5.371, 3.014, 23.269], [10.613, 3.06, 21.316], [10.592, 0.729, 14.567], [5.371, 5.454, 23.332], [0.255, 8.353, 19.188], [10.612, 8.312, 21.328], [8.868, 8.268, 23.289], [1.872, 1.974, 19.706], [7.119, 3.058, 21.314], [5.495, 7.076, 19.666], [8.87, 1.648, 21.8], [7.12, 3.375, 19.155], [5.373, 6.896, 21.81], [7.122, 4.307, 22.902], [10.269, 10.091, 18.327], [3.577, 10.268, 17.908], [2.015, 4.525, 19.292], [5.536, 0.457, 18.001], [3.621, 9.563, 22.906], [7.123, 5.783, 21.519], [1.872, 10.71, 23.328], [10.643, 3.588, 19.213], [5.37, 10.71, 23.329], [1.868, 8.268, 23.281], [8.872, 5.456, 23.335], [5.494, 5.921, 17.87], [3.671, 3.314, 19.236], [7.121, 9.562, 22.908], [0.486, 2.67, 14.662], [1.871, 6.898, 21.811], [7.122, 0.53, 21.514], [3.618, 8.308, 21.326], [8.733, 1.778, 19.665], [3.73, 5.923, 14.173], [1.364, 3.177, 13.237], [1.318, 10.485, 16.181], [7.13, 0.458, 14.134], [10.519, 2.242, 17.7], [8.889, 7.754, 13.571], [5.316, 1.894, 12.799], [3.979, 9.816, 14.858], [3.077, 7.44, 12.684], [4.692, 3.151, 15.22], [5.387, 9.831, 16.019], [6.775, 7.53, 17.485], [0.994, 7.85, 17.129], [8.971, 4.05, 16.198], [8.491, 5.42, 14.247], [7.54, 8.711, 14.983], [3.348, 3.554, 16.282], [6.216, 8.16, 15.936], [2.289, 4.927, 15.79], [10.664, 5.047, 17.626]]}, "run_times": ["melt and quench of 2 cells with the learned potential PET-MAD, 64 runs (164 atoms): 2,289 to 4,539 s each on 4 vCPUs (AMD EPYC, Intel Xeon).", "r²SCAN relaxation, 128 runs (164 atoms): 127 to 995 s each on 16 vCPUs (AMD EPYC, Intel Xeon).", "HSE06 single point, 4 runs (164 atoms): 463 to 758 s each on 16 vCPUs (AMD EPYC)."]}